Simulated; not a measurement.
{"formula": "BaV4F12", "space_group": "I4/mmm", "property": "plasma frequency and Fermi velocity", "method": {"name": "r²SCAN+U (U = 1 eV on V)", "program": "The DFT code and BoltzTraP2 26.3.1", "known_error": "In our tests on 28 metals, its plasma frequencies missed the measured ones by 13% in the median and were mostly too high, most of all in the magnets Fe and FeSn, at 1.7 and 2.6 times the measured."}, "notes": ["These figures depend on the U, and this method can leave a real Mott insulator metallic.", "These are the figures of the magnetic order that is given, and can change much with that order.", "The remaining notes are on the crystal's structure and ground state.", "r²SCAN+U can choose the wrong magnetic order, or give one to a crystal that really has none.", "With a U, an order of the d orbitals can distort a crystal far more than it really does."], "caution": "Some of these results are doubtful; see the notes after them.", "structure": {"cell": {"a": 8.061, "c": 7.958}, "sites": [["Ba", "2a", 0, 0, 0], ["V", "8f", 0.25, 0.25, 0.25], ["F", "8h", 0.2441, 0.2441, 0], ["F", "16n", 0, 0.2418, 0.2405]], "relaxed_in": "r²SCAN+U (U = 1 eV on V)", "starting_structure": "a calculated one from the Alexandria database"}, "values": {"plasma_frequency_eV": null, "rms_fermi_velocity_1e5_m_per_s": null, "resistivity_times_mean_free_path_1e-16_ohm_m2": null}, "ground_state": {"method": "r²SCAN+U", "program": "dft", "energy_above_hull_meV_per_atom": 35, "magnetic_order": "antiferromagnetic"}, "notes_on_the_results": {"notes": ["BoltzTraP2 interpolated the bands from 14138 irreducible k-points. The sums over the Fermi surface are at 300 K, without spin–orbit coupling. The plasma frequency is Drude's, unscreened. All electrons are taken to have one mean free path λ, which isn't calculated. Correlations that make electrons heavier are left out. The figures below failed a check, so they are only a guide, and aren't given as values.", "The plasma frequency is 0.08 eV in the ab plane and 1.97 along c, with a root mean square of 1.14. The root-mean-square velocity is 1.80 × 10⁵ m/s. On their own k-mesh, these sums have 0.23 states per eV and atom at the Fermi level.", "The resistivity times λ is 8900 × 10⁻¹⁶ Ω m² in the ab plane and 23.7 along c, with a harmonic mean of 70.8. A product of over 999 isn't given as a value, since it is only rough, and the k-mesh's noise can make it far too low.", "These figures aren't settled: between the two densest k-meshes that were used, the lowest, the middle and the highest plasma frequency differ by 0.04, 0.04 and 0.21 eV, and their root mean square by 11%.", "A plasma frequency under 0.2 eV may be mostly the k-mesh's noise.", "The remaining notes are on the crystal's structure and ground state.", "The crystal's relaxation began in space group Fmmm with 17 atoms in the primitive cell, and ended within 0.03 Å of the higher symmetry of space group I4/mmm.", "The crystal comes out as a metal with its U, which suits insulators: a U favours moments, and an order of charges or orbitals that would open a gap can be missed."]}, "run_times": {"this_property": ["r²SCAN+U single point with band energies, 19 runs (17 atoms, 864 k-points, spin-polarised): from 61 s (bands at 78 k-points) to 3.7 min (bands at 2,019 k-points) on 16 vCPUs (AMD EPYC), summing to 46 min.", "BoltzTraP2, band interpolation and Boltzmann transport, 4 runs (17 atoms, 4 bands): from 4 s (78 irreducible k-points) to 15 s (1,614 irreducible k-points) on 4 vCPUs (AMD EPYC), summing to 27 s.", "BoltzTraP2, band interpolation and Boltzmann transport, 2 runs (17 atoms, 4 bands): 64 s (5,110 irreducible k-points) and 13 min (14,138 irreducible k-points) on 32 vCPUs (AMD EPYC).", "Together these used 20 vCPU-hours."]}}